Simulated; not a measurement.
{"formula": "Cu3Co3Se8", "space_group": "R-3m", "property": "plasma frequency and Fermi velocity", "method": {"name": "r²SCAN", "program": "The DFT code and BoltzTraP2 26.3.1", "known_error": "In our tests on 28 metals, its plasma frequencies missed the measured ones by 13% in the median and were mostly too high, most of all in the magnets Fe and FeSn, at 1.7 and 2.6 times the measured."}, "notes": ["BoltzTraP2 interpolated the bands from 111 irreducible k-points. The sums over the Fermi surface are at 300 K, without spin–orbit coupling. The plasma frequency is Drude's, unscreened. All electrons are taken to have one mean free path λ, which isn't calculated. Correlations that make electrons heavier are left out."], "values": {"plasma_frequency_eV": 2.73, "rms_fermi_velocity_1e5_m_per_s": 3.23, "resistivity_times_mean_free_path_1e-16_ohm_m2": 22.2, "lowest_plasma_frequency_eV": 2.69, "highest_plasma_frequency_eV": 2.79, "resistivity_times_mean_free_path_along_best_axis_1e-16_ohm_m2": 22.1, "resistivity_times_mean_free_path_along_worst_axis_1e-16_ohm_m2": 22.5}, "structure": {"cell": {"a": 7.034, "c": 17.681}, "sites": [["Cu", "3a", 0, 0, 0], ["Cu", "6c", 0, 0, 0.3734], ["Co", "9d", 0.5, 0, 0.5], ["Se", "6c", 0, 0, 0.238], ["Se", "18h", 0.1536, 0.8464, 0.091]], "relaxed_in": "r²SCAN", "starting_structure": "a calculated one from the Alexandria database"}, "ground_state": {"method": "r²SCAN", "program": "dft", "energy_above_hull_meV_per_atom": 23, "magnetic_order": "none"}, "notes_on_the_results": {"notes": ["The plasma frequency is 2.69 eV in the ab plane and 2.79 along c, with a root mean square of 2.73. On their own k-mesh, these sums have 0.49 states per eV and atom at the Fermi level.", "The resistivity times λ is 22.1 × 10⁻¹⁶ Ω m² in the ab plane and 22.5 along c, with a harmonic mean of 22.2."]}, "run_times": {"this_property": ["r²SCAN single point with band energies, 3 runs (14 atoms, 6×6×6 k-mesh): from 13 s (bands at 44 k-points) to 35 s (bands at 320 k-points) on 16 vCPUs (AMD EPYC), summing to 66 s.", "BoltzTraP2, band interpolation and Boltzmann transport, 2 runs (14 atoms, 5 bands): 2 s (44 irreducible k-points) and 3 s (111 irreducible k-points) on 4 vCPUs (AMD EPYC).", "Together these used 18 vCPU-minutes."]}}